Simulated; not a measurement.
{"series": "A radical breaks one of a surface atom's bonds (the etchant: F; the atom's end groups: F₂; the atom's bonds to the solid: 2; the atom that the radical attacks: the reacting one; the earlier steps: 1 × HF; the kind of bond: one to the solid)", "what_changes": "the surface and its site, and where an atom has unlike bonds the one that breaks", "about": "These values are gathered from the members' own records, and the series may have further members that aren't given here. A pair of members is compared in the methods that have both. The methods disagree on it if two put it in opposite orders, each by more than any stated margin, and it's otherwise too close to tell if one is within that margin. Signs are counted likewise. A percentage is null where the mean size is within the margin. Agreement between methods doesn't show that they're right.", "quantities": [{"quantity": "the largest rise on the whole way from the reactants to the products, any desorption included, in eV", "methods_and_checks": [{"for": ["Ge(100)-(2×1), with one H on each dimer atom; site 1; (*Ge)₂GeF₂; bond to *Ge (a back bond)", "Si(100)-(2×1), with one H on each dimer atom; site 1; (*Si)₂SiF₂; bond to *Si (a back bond)", "Si(110), with one H on each top Si atom; site 1; (*Si)(*SiH)SiF₂; bond to *Si (a back bond)", "Si(111), with one H on each top Si atom; site 1; (*Si)₂SiF₂; bond to *Si (a back bond)", "amorphous SiO₂ with 4.1 F per nm²; site 1; (*O)₂SiF₂; bond to *O (a back bond)", "α-cristobalite SiO₂(101) with 4.9 F per nm²; site 1; (*O)₂SiF₂; bond to *O (a back bond)"], "about": "Plane-wave PAW DFT on slabs in the DFT code, with no zero-point terms. A learned potential proposed the structures, r²SCAN+rVV10 converged them, and any other method is a single point on those. For five abstractions of H from silanes and germane by H or Br atoms in the gas, whose measured activation energies are 0.03 to 0.22 eV, r²SCAN+rVV10 and HSE06-D3(BJ) gave no barrier, and CCSD(T) on r²SCAN+rVV10's paths was 67% too low, so all missed our mark. The highest step of one atom's removal didn't predict the measured activation energies of eight whole etches of Si and SiO₂, and missed our mark. Three of those, all by halogens or their atoms, had a stage for which no path to a stable product was found, and the other five were off by 0.8 eV on average (about 80%). RPBE has no dispersion term, so can put a state that dispersion binds, as it does a large adsorbed molecule, far too high. The methods' agreement is therefore also counted without it. A value “on a cluster” is a hybrid's on the slab, corrected to the named method on a cluster that is cut from it, and so isn't independent of that hybrid's."}, {"for": ["Ge(110), with one H on each top Ge atom; site 1; (*Ge)(*GeH)GeF₂; bond to *Ge (a back bond)", "Ge(110), with one H on each top Ge atom; site 1; (*Ge)(*GeH)GeF₂; bond to *GeH (a chain bond)", "Ge(111), with one H on each top Ge atom; site 1; (*Ge)₂GeF₂; bond to *Ge (a back bond)"], "about": "Plane-wave PAW DFT on slabs in the DFT code, with no zero-point terms. A learned potential proposed the structures, r²SCAN+rVV10 converged them, and any other method is a single point on those. For five abstractions of H from silanes and germane by H or Br atoms in the gas, whose measured activation energies are 0.03 to 0.22 eV, r²SCAN+rVV10 and HSE06-D3(BJ) gave no barrier, and CCSD(T) on r²SCAN+rVV10's paths was 67% too low, so all missed our mark. The highest step of one atom's removal didn't predict the measured activation energies of eight whole etches of Si and SiO₂, and missed our mark. Three of those, all by halogens or their atoms, had a stage for which no path to a stable product was found, and the other five were off by 0.8 eV on average (about 80%). RPBE has no dispersion term, so can put a state that dispersion binds, as it does a large adsorbed molecule, far too high. The methods' agreement is therefore also counted without it."}], "members": [{"member": "Ge(100)-(2×1), with one H on each dimer atom; site 1; (*Ge)₂GeF₂; bond to *Ge (a back bond)", "note": "The etchant first binds elsewhere (Ge56–F83), so the path starts from there. One of its states has partly filled levels, and so no true spin state."}, {"member": "Ge(110), with one H on each top Ge atom; site 1; (*Ge)(*GeH)GeF₂; bond to *Ge (a back bond)", "note": "No saddle was found. Its own record lists a doubt. Earlier steps pressed their atoms into a tight place, and the value includes the relief of any strain there.", "r²SCAN+rVV10": 0.0}, {"member": "Ge(110), with one H on each top Ge atom; site 1; (*Ge)(*GeH)GeF₂; bond to *GeH (a chain bond)", "note": "No path was found. A search for the etchant's first reaction there has a record of its own. Earlier steps pressed their atoms into a tight place, and the value includes the relief of any strain there."}, {"member": "Ge(111), with one H on each top Ge atom; site 1; (*Ge)₂GeF₂; bond to *Ge (a back bond)", "note": "No saddle was found, and the barrier is unknown. One of its states has partly filled levels, and so no true spin state."}, {"member": "Si(100)-(2×1), with one H on each dimer atom; site 1; (*Si)₂SiF₂; bond to *Si (a back bond)", "note": "No saddle was found. Its own record lists a doubt. Its path was found by leading the etchant in along one line, and a free one may react elsewhere first.", "r²SCAN+rVV10": 0.0}, {"member": "Si(110), with one H on each top Si atom; site 1; (*Si)(*SiH)SiF₂; bond to *Si (a back bond)", "note": "No saddle was found. Its own record lists a doubt. Earlier steps pressed their atoms into a tight place, and the value includes the relief of any strain there.", "r²SCAN+rVV10": 0.0}, {"member": "Si(111), with one H on each top Si atom; site 1; (*Si)₂SiF₂; bond to *Si (a back bond)", "note": "No saddle was found. Its own record lists a doubt. Its path was found by leading the etchant in along one line, and a free one may react elsewhere first.", "r²SCAN+rVV10": 0.0}, {"member": "amorphous SiO₂ with 4.1 F per nm²; site 1; (*O)₂SiF₂; bond to *O (a back bond)", "note": "A path with no barrier was found. The rise from the adsorbed complex is unknown. Its path was found by leading the etchant in along one line, and a free one may react elsewhere first."}, {"member": "α-cristobalite SiO₂(101) with 4.9 F per nm²; site 1; (*O)₂SiF₂; bond to *O (a back bond)", "note": "Its own record lists a doubt.", "r²SCAN+rVV10": 0.06, "CCSD(T) on a cluster": 0.32, "HSE06-D3(BJ)": 0.12, "rev-vdW-DF2": 0.0, "RPBE": 0.01, "ωB97M-V": 0.15}]}, {"quantity": "the reaction energy, in eV", "methods_and_checks": [{"for": ["Ge(100)-(2×1), with one H on each dimer atom; site 1; (*Ge)₂GeF₂; bond to *Ge (a back bond)", "Si(100)-(2×1), with one H on each dimer atom; site 1; (*Si)₂SiF₂; bond to *Si (a back bond)", "Si(110), with one H on each top Si atom; site 1; (*Si)(*SiH)SiF₂; bond to *Si (a back bond)", "Si(111), with one H on each top Si atom; site 1; (*Si)₂SiF₂; bond to *Si (a back bond)", "amorphous SiO₂ with 4.1 F per nm²; site 1; (*O)₂SiF₂; bond to *O (a back bond)", "α-cristobalite SiO₂(101) with 4.9 F per nm²; site 1; (*O)₂SiF₂; bond to *O (a back bond)"], "about": "Plane-wave PAW DFT on slabs in the DFT code, with no zero-point terms. A learned potential proposed the structures, r²SCAN+rVV10 converged them, and any other method is a single point on those. For five abstractions of H from silanes and germane by H or Br atoms in the gas, whose measured activation energies are 0.03 to 0.22 eV, r²SCAN+rVV10 and HSE06-D3(BJ) gave no barrier, and CCSD(T) on r²SCAN+rVV10's paths was 67% too low, so all missed our mark. The highest step of one atom's removal didn't predict the measured activation energies of eight whole etches of Si and SiO₂, and missed our mark. Three of those, all by halogens or their atoms, had a stage for which no path to a stable product was found, and the other five were off by 0.8 eV on average (about 80%). RPBE has no dispersion term, so can put a state that dispersion binds, as it does a large adsorbed molecule, far too high. The methods' agreement is therefore also counted without it. A value “on a cluster” is a hybrid's on the slab, corrected to the named method on a cluster that is cut from it, and so isn't independent of that hybrid's."}, {"for": ["Ge(110), with one H on each top Ge atom; site 1; (*Ge)(*GeH)GeF₂; bond to *Ge (a back bond)", "Ge(110), with one H on each top Ge atom; site 1; (*Ge)(*GeH)GeF₂; bond to *GeH (a chain bond)", "Ge(111), with one H on each top Ge atom; site 1; (*Ge)₂GeF₂; bond to *Ge (a back bond)"], "about": "Plane-wave PAW DFT on slabs in the DFT code, with no zero-point terms. A learned potential proposed the structures, r²SCAN+rVV10 converged them, and any other method is a single point on those. For five abstractions of H from silanes and germane by H or Br atoms in the gas, whose measured activation energies are 0.03 to 0.22 eV, r²SCAN+rVV10 and HSE06-D3(BJ) gave no barrier, and CCSD(T) on r²SCAN+rVV10's paths was 67% too low, so all missed our mark. The highest step of one atom's removal didn't predict the measured activation energies of eight whole etches of Si and SiO₂, and missed our mark. Three of those, all by halogens or their atoms, had a stage for which no path to a stable product was found, and the other five were off by 0.8 eV on average (about 80%). RPBE has no dispersion term, so can put a state that dispersion binds, as it does a large adsorbed molecule, far too high. The methods' agreement is therefore also counted without it."}], "members": [{"member": "Ge(100)-(2×1), with one H on each dimer atom; site 1; (*Ge)₂GeF₂; bond to *Ge (a back bond)", "note": "Its own record lists a doubt. One of its states has partly filled levels, and so no true spin state.", "r²SCAN+rVV10": -3.2, "HSE06-D3(BJ)": -2.95, "rev-vdW-DF2": -3.47, "RPBE": -3.03, "ωB97M-V on a cluster": -3.07}, {"member": "Ge(110), with one H on each top Ge atom; site 1; (*Ge)(*GeH)GeF₂; bond to *Ge (a back bond)", "note": "Its own record lists a doubt. Earlier steps pressed their atoms into a tight place, and the value includes the relief of any strain there.", "r²SCAN+rVV10": -3.52, "HSE06-D3(BJ)": -3.35, "rev-vdW-DF2": -3.75, "RPBE": -3.65}, {"member": "Ge(110), with one H on each top Ge atom; site 1; (*Ge)(*GeH)GeF₂; bond to *GeH (a chain bond)", "note": "Its value was withheld. A search for the etchant's first reaction there has a record of its own. Earlier steps pressed their atoms into a tight place, and the value includes the relief of any strain there."}, {"member": "Ge(111), with one H on each top Ge atom; site 1; (*Ge)₂GeF₂; bond to *Ge (a back bond)", "note": "Its own record lists a doubt. One of its states has partly filled levels, and so no true spin state. It's to the lowest product found.", "r²SCAN+rVV10": -3.26, "HSE06-D3(BJ)": -2.95, "rev-vdW-DF2": -3.64, "RPBE": -3.26}, {"member": "Si(100)-(2×1), with one H on each dimer atom; site 1; (*Si)₂SiF₂; bond to *Si (a back bond)", "note": "Its own record lists a doubt.", "r²SCAN+rVV10": -4.03, "CCSD(T) on a cluster": -3.93, "HSE06-D3(BJ)": -3.8, "rev-vdW-DF2": -4.1, "RPBE": -3.67, "ωB97M-V on a cluster": -3.93}, {"member": "Si(110), with one H on each top Si atom; site 1; (*Si)(*SiH)SiF₂; bond to *Si (a back bond)", "note": "Its own record lists a doubt. Earlier steps pressed their atoms into a tight place, and the value includes the relief of any strain there.", "r²SCAN+rVV10": -4.62, "CCSD(T) on a cluster": -4.56, "HSE06-D3(BJ)": -4.39, "rev-vdW-DF2": -4.7, "RPBE": -4.56, "ωB97M-V on a cluster": -4.51}, {"member": "Si(111), with one H on each top Si atom; site 1; (*Si)₂SiF₂; bond to *Si (a back bond)", "note": "Its own record lists a doubt.", "r²SCAN+rVV10": -4.11, "CCSD(T) on a cluster": -4.01, "HSE06-D3(BJ)": -3.88, "rev-vdW-DF2": -4.17, "RPBE": -3.75, "ωB97M-V on a cluster": -4.0}, {"member": "amorphous SiO₂ with 4.1 F per nm²; site 1; (*O)₂SiF₂; bond to *O (a back bond)", "note": "Its own record lists a doubt.", "r²SCAN+rVV10": -1.09, "CCSD(T) on a cluster": -0.81, "HSE06-D3(BJ)": -0.83, "rev-vdW-DF2": -1.17, "RPBE": -0.79, "ωB97M-V": -0.89}, {"member": "α-cristobalite SiO₂(101) with 4.9 F per nm²; site 1; (*O)₂SiF₂; bond to *O (a back bond)", "note": "Its own record lists a doubt. It's to the lowest product found, which is at another bond or site than the path. The path's own is -0.87 eV in r²SCAN+rVV10.", "r²SCAN+rVV10": -1.07, "CCSD(T) on a cluster": -0.8, "HSE06-D3(BJ)": -0.86, "rev-vdW-DF2": -1.22, "RPBE": -1.12, "ωB97M-V": -0.87}], "agreement": {"margin": 0.03, "all methods but RPBE and ωB97M-V on a cluster and CCSD(T) on a cluster": {"on_each_member's_sign": {"agree": 8, "disagree": 0}, "on_each_pair's_order": {"agree": 26, "disagree": 0, "too_close_to_tell": 2}}, "all methods": {"on_each_member's_sign": {"agree": 8, "disagree": 0}, "on_each_pair's_order": {"agree": 25, "disagree": 0, "too_close_to_tell": 3}}, "HSE06-D3(BJ) against r²SCAN+rVV10": {"on_each_member's_sign": {"agree": 8, "disagree": 0}, "on_each_pair's_order": {"agree": 26, "disagree": 0, "too_close_to_tell": 2}, "mean_difference": 0.236, "mean_absolute_difference_as_percent_of_the_mean_size": 7.6, "mean_absolute_difference_in_changes_between_members_as_percent_of_their_mean_size": 3.0}, "rev-vdW-DF2 against r²SCAN+rVV10": {"on_each_member's_sign": {"agree": 8, "disagree": 0}, "on_each_pair's_order": {"agree": 27, "disagree": 0, "too_close_to_tell": 1}, "mean_difference": -0.165, "mean_absolute_difference_as_percent_of_the_mean_size": 5.3, "mean_absolute_difference_in_changes_between_members_as_percent_of_their_mean_size": 8.8}, "ωB97M-V against r²SCAN+rVV10": {"on_each_member's_sign": {"agree": 2, "disagree": 0}, "on_each_pair's_order": {"agree": 0, "disagree": 0, "too_close_to_tell": 1}, "mean_difference": 0.2, "mean_absolute_difference_as_percent_of_the_mean_size": 18.5, "mean_absolute_difference_in_changes_between_members_as_percent_of_their_mean_size": null}, "RPBE against r²SCAN+rVV10": {"on_each_member's_sign": {"agree": 8, "disagree": 0}, "on_each_pair's_order": {"agree": 26, "disagree": 0, "too_close_to_tell": 2}, "mean_difference": 0.134, "mean_absolute_difference_as_percent_of_the_mean_size": 5.7, "mean_absolute_difference_in_changes_between_members_as_percent_of_their_mean_size": 15.2}, "CCSD(T) on a cluster against r²SCAN+rVV10": {"on_each_member's_sign": {"agree": 5, "disagree": 0}, "on_each_pair's_order": {"agree": 9, "disagree": 0, "too_close_to_tell": 1}, "mean_difference": 0.162, "mean_absolute_difference_as_percent_of_the_mean_size": 5.4, "mean_absolute_difference_in_changes_between_members_as_percent_of_their_mean_size": 6.0}, "ωB97M-V on a cluster against r²SCAN+rVV10": {"on_each_member's_sign": {"agree": 4, "disagree": 0}, "on_each_pair's_order": {"agree": 6, "disagree": 0}, "mean_difference": 0.113, "mean_absolute_difference_as_percent_of_the_mean_size": 2.8, "mean_absolute_difference_in_changes_between_members_as_percent_of_their_mean_size": 2.1}}}, {"quantity": "the adsorption energy, in eV", "methods_and_checks": ["Plane-wave PAW DFT on slabs in the DFT code, with no zero-point terms. A learned potential proposed the structures, r²SCAN+rVV10 converged them, and any other method is a single point on those. For five abstractions of H from silanes and germane by H or Br atoms in the gas, whose measured activation energies are 0.03 to 0.22 eV, r²SCAN+rVV10 and HSE06-D3(BJ) gave no barrier, and CCSD(T) on r²SCAN+rVV10's paths was 67% too low, so all missed our mark. The highest step of one atom's removal didn't predict the measured activation energies of eight whole etches of Si and SiO₂, and missed our mark. Three of those, all by halogens or their atoms, had a stage for which no path to a stable product was found, and the other five were off by 0.8 eV on average (about 80%). RPBE has no dispersion term, so can put a state that dispersion binds, as it does a large adsorbed molecule, far too high. The methods' agreement is therefore also counted without it. A value “on a cluster” is a hybrid's on the slab, corrected to the named method on a cluster that is cut from it, and so isn't independent of that hybrid's."], "members": [{"member": "amorphous SiO₂ with 4.1 F per nm²; site 1; (*O)₂SiF₂; bond to *O (a back bond)", "note": "Its own record lists a doubt.", "r²SCAN+rVV10": -0.42, "CCSD(T) on a cluster": -0.1, "HSE06-D3(BJ)": -0.1, "rev-vdW-DF2": -0.58, "RPBE": -0.16, "ωB97M-V": -0.1}, {"member": "α-cristobalite SiO₂(101) with 4.9 F per nm²; site 1; (*O)₂SiF₂; bond to *O (a back bond)", "note": "Its own record lists a doubt.", "r²SCAN+rVV10": -0.37, "CCSD(T) on a cluster": 0.07, "HSE06-D3(BJ)": -0.12, "rev-vdW-DF2": -0.54, "RPBE": -0.21, "ωB97M-V": -0.11}], "agreement": {"margin": 0.03, "all methods but CCSD(T) on a cluster and RPBE": {"on_each_member's_sign": {"agree": 2, "disagree": 0}, "on_each_pair's_order": {"agree": 0, "disagree": 0, "too_close_to_tell": 1}}, "all methods": {"on_each_member's_sign": {"agree": 1, "disagree": 1}, "on_each_pair's_order": {"agree": 0, "disagree": 1}}, "HSE06-D3(BJ) against r²SCAN+rVV10": {"on_each_member's_sign": {"agree": 2, "disagree": 0}, "on_each_pair's_order": {"agree": 0, "disagree": 0, "too_close_to_tell": 1}, "mean_difference": 0.285, "mean_absolute_difference_as_percent_of_the_mean_size": 72.2, "mean_absolute_difference_in_changes_between_members_as_percent_of_their_mean_size": 140.0}, "rev-vdW-DF2 against r²SCAN+rVV10": {"on_each_member's_sign": {"agree": 2, "disagree": 0}, "on_each_pair's_order": {"agree": 1, "disagree": 0}, "mean_difference": -0.165, "mean_absolute_difference_as_percent_of_the_mean_size": 41.8, "mean_absolute_difference_in_changes_between_members_as_percent_of_their_mean_size": 20.0}, "ωB97M-V against r²SCAN+rVV10": {"on_each_member's_sign": {"agree": 2, "disagree": 0}, "on_each_pair's_order": {"agree": 0, "disagree": 0, "too_close_to_tell": 1}, "mean_difference": 0.29, "mean_absolute_difference_as_percent_of_the_mean_size": 73.4, "mean_absolute_difference_in_changes_between_members_as_percent_of_their_mean_size": 120.0}, "CCSD(T) on a cluster against r²SCAN+rVV10": {"on_each_member's_sign": {"agree": 1, "disagree": 1}, "on_each_pair's_order": {"agree": 1, "disagree": 0}, "mean_difference": 0.38, "mean_absolute_difference_as_percent_of_the_mean_size": 96.2, "mean_absolute_difference_in_changes_between_members_as_percent_of_their_mean_size": 240.0}, "RPBE against r²SCAN+rVV10": {"on_each_member's_sign": {"agree": 2, "disagree": 0}, "on_each_pair's_order": {"agree": 0, "disagree": 1}, "mean_difference": 0.21, "mean_absolute_difference_as_percent_of_the_mean_size": 53.2, "mean_absolute_difference_in_changes_between_members_as_percent_of_their_mean_size": 200.0}}}]}